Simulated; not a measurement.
{"formula": "Ga2O3", "space_group": "R-3c", "property": "vacancy", "of": {"defect": "Ga vacancy", "charge": 0}, "method": {"name": "r²SCAN supercell, relaxed in a fixed cell", "program": "dft", "known_error": "In 25 pure metals the vacancy's energy was 0.3 eV from the measured one on average and up to 1.1 eV off, and five vacancies other than O's in compounds with a gap were 0.2 to 1.1 eV too low; no alloy or metallic compound was checked, and of magnetic compounds only two oxides, whose O vacancies were 0.3 and 0.9 eV too high."}, "notes": ["It is in a supercell of 80 atoms that repeats every 10.0 Å.", "In the compound the chemical potential of Ga is at most its element's, and wherever it is lower, the vacancy costs less by as much.", "Only the neutral defect was calculated, though in a crystal with a gap a charged one may cost less.", "The remaining notes are on the crystal's structure and ground state.", "The measured crystal that matches it was made under high pressure, and may be only metastable at normal pressure.", "A real form can lie above another if it is made at high pressure or temperature. DFT can also misrank two forms, as r²SCAN puts rutile above anatase, and hcp Co above bcc.", "The gap in r²SCAN is typically 20 to 30% too narrow, by our tests."], "caution": "The crystal's structure or ground state is in some doubt; see the notes after the results.", "values": {"formation_energy_with_its_atom_put_in_its_element_eV": 9.68, "the_same_with_no_atom_moved_eV": 10.96, "element_as": "α-Ga (space group Cmce)", "change_of_net_moment_muB": 1.0}, "structure": {"cell": {"a": 4.985, "c": 13.441}, "sites": [["Ga", "12c", 0, 0, 0.1446], ["O", "18e", 0.3036, 0, 0.25]], "relaxed_in": "r²SCAN", "starting_structure": "a measured one from the Crystallography Open Database"}, "ground_state": {"method": "r²SCAN", "program": "dft", "energy_above_hull_meV_per_atom": 18, "magnetic_order": "none"}, "notes_on_the_results": {"notes": ["Relaxing moves the nearest atoms: 6 O by between 1.19 Å inwards and 0.21 Å outwards. That counts only the distance from the site, and the whole move is up to 1.73 Å. The distances that shorten by 0.4 Å or more, to under 3.6 Å, are 1 O–O from 3.01 to 1.35 Å, 1 Ga–O from 3.35 to 2.71 Å, 1 Ga–O from 4.65 to 2.95 Å, 1 Ga–O from 4.05 to 3.19 Å, 2 Ga–O from 4.62 to 3.32 Å, 1 O–O from 3.01 to 2.43 Å and 3 more, which may include new bonds.", "The crystal's gap in r²SCAN is 3.55 eV, and the vacancy leaves 6.0 electrons in it, about 0.5 eV above the valence band (from 0.2 to 0.9 eV in this cell), and 1.0 electrons in it, about 1.3 eV above the valence band, and 1.0 empty states in it, about 2.9 eV above the valence band. Further filled levels lie up to about 0.2 eV above the valence band.", "A learned potential (PET-OMat) gave DFT its first guess. It also pushed the atoms around this vacancy to look for other minima, and the lowest that it reached in that way led DFT to a higher form. Four further starting structures for DFT had a new bond between two of the vacancy's anions. One of those gave the lowest form. Also relaxed: the same site from a pushed guess, 0.06 eV higher (its largest move is O's 0.97 Å, its shortest new contact is O–O at 1.34 Å and its highest filled level lies about 0.5 eV above the valence band); the same site from its first guess, 0.25 eV higher (its largest move is Ga's 0.23 Å); the same site from a starting structure with bonded anions, 1.00 eV higher (its largest move is O's 1.55 Å, its shortest new contact is O–O at 1.35 Å and its highest filled level lies about 0.7 eV above the valence band); the same site from a starting structure with bonded anions, 1.42 eV higher.", "The remaining notes are on the crystal's structure and ground state.", "The crystal lies 18 meV per atom above another structure of this formula, a measured one (COD 2004987) in space group C2/m."]}, "run_times": {"this_property": ["The learned potential PET-OMat, relaxations of a supercell with a vacancy (79 atoms, 1 defect position): 40 s on 16 vCPUs (AMD EPYC).", "r²SCAN relaxation in a fixed cell, 13 runs (2×2×2 k-mesh): from 20 s (79 atoms, 5 steps) to 3.1 min (79 atoms, spin-polarised, 12 steps) on 16 vCPUs (AMD EPYC), summing to 17 min.", "r²SCAN single point, 17 runs (79 atoms, spin-polarised): from 22 s (2×2×2 k-mesh) to 1.9 min (25 k-points) on 16 vCPUs (AMD EPYC), summing to 15 min.", "r²SCAN single point, 2 runs (10 atoms): 3 s (4×4×4 k-mesh) and 6 s (200 k-points) on 4 vCPUs (AMD EPYC).", "Together these used 8.8 vCPU-hours.", "Its runs, timed or not, include those on the perfect crystal, but not any shared ones behind its element's energy."]}}